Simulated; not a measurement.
{"formula": "Hg3SeS2", "space_group": "Cmc2_1", "property": "surface energy and work function", "of": {"face": "(1 1 0)", "termination": "Hg2SeS, with Hg2S2 at 2.09 Å beneath it as cut"}, "method": {"name": "r²SCAN+rVV10 on a slab", "program": "dft"}, "notes": ["The cut breaks 4.0 Hg–S (2.56 Å) and 4.0 Hg–Se (2.65 Å) bonds per nm², for the two new faces together.", "The slab is bare and stoichiometric. A learned potential (PET-OMat) chose its cut and starting positions, from which r²SCAN+rVV10 relaxed it.", "The values leave out spin–orbit coupling."], "caution": "Some of these results are doubtful; see the notes after them.", "structure": {"cell": {"a": 12.68, "b": 7.314, "c": 6.909}, "sites": [["Hg", "4a", 0, 0.1765, 0], ["Hg", "8b", 0.1714, 0.338, 0.4805], ["Se", "4a", 0, 0.1703, 0.613], ["S", "8b", 0.1686, 0.3351, 0.1106]], "relaxed_in": "r²SCAN+rVV10", "starting_structure": "a calculated one from the Alexandria database", "slab": {"atoms": 24, "thickness_A": 12.7, "surface_cell": {"a": 6.91, "b": 7.32, "gamma": 90.0}}}, "values": {"surface_energy_J_per_m2": null, "work_function_eV": null}, "ground_state": {"method": "r²SCAN+rVV10", "program": "dft", "energy_above_hull_meV_per_atom": 40, "magnetic_order": "none"}, "notes_on_the_results": {"notes": ["More than 3.5 Å below the face, neighbouring atoms move 0.7 Å against each other as the slab relaxes, so it may no longer be a piece of this crystal. So its figures are unreliable, and none is given as a value.", "The remaining notes are on the crystal's structure and ground state.", "The ground state's bands, in r²SCAN+rVV10, touch or overlap only slightly, and that functional can close a real gap."], "on_the_method": {"known_error": "None applies, since it gives no value."}}, "run_times": {"this_property": ["The learned potential PET-OMat, first guess at the structure, which DFT may not use (12 atoms): 20 s on 4 vCPUs (AMD EPYC).", "The learned potential PET-OMat, screening and relaxations of candidate slabs, 3 runs (at most 112 atoms): from 87 s (1 face) to 3.7 min (12 faces) on 16 vCPUs, summing to 7.0 min.", "r²SCAN+rVV10 relaxation in a fixed cell, 4 runs (24 atoms, cell with vacuum): from 42 s (30 k-points, 7 steps) to 2.0 min (25 k-points, 6 steps) on 16 vCPUs (Intel Xeon), summing to 5.7 min.", "r²SCAN+rVV10 single point, 7 runs: from 29 s (12 atoms, 640 k-points) to 2.0 min (24 atoms, 64 k-points, cell with vacuum) on 16 vCPUs (Intel Xeon), summing to 8.1 min.", "r²SCAN+rVV10 single point with band energies (24 atoms, 64 k-points, bands at 20 k-points, cell with vacuum): 1.9 min on 16 vCPUs (Intel Xeon).", "Together these used 6.0 vCPU-hours.", "These runs were for 4 cuts of its faces together."]}}